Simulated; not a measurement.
{"formula": "Tl6WCl12", "space_group": "R-3", "property": "orbital make-up of the electronic states", "method": {"name": "r²SCAN+rVV10, with Löwdin's projections of the states", "program": "our DFT code", "known_error": "In our tests on 61 crystals, our DFT code and VASP agreed within 0.05 eV on a centre and 1 point on a share nine times in ten, but another choice of orbitals often changes a share by 10 to 60% of itself, and typically moves a centre by 0.1 eV, or by 0.3 for an early metal's d and 0.7 for a metal's p."}, "notes": ["Our DFT code projects the states on free atoms' orbitals, made orthogonal by Löwdin's method, and our own script averages over energy, so counts and shares are approximate.", "A shell's centre is the mean energy of the middle 80% of its filled states, over all its element's atoms, and its marks are the means around their 10% and 90% points. Its count includes its share of the bonds, so a formally empty shell has one too.", "Energies are from the valence-band top, and states are counted down to −17 eV. A shell may have gaps between its marks, so its centre is a mean and needn't be a level. Weight in a distant band can pull a mark far out, and the centre too.", "The shares of the highest filled and the lowest empty state are means over any states that are degenerate with them. Those within 0.3 eV can differ, since a flatter band nearby can outweigh that state.", "The rest of the states lies in shells that aren't named, such as most elements' outer s, or in no orbital, as between the atoms. Most metals' empty p shells aren't projected on, so their neighbours' counts and shares take in part of that weight.", "These states are calculated without spin–orbit coupling, which would split Tl 6p and W 5d."], "caution": "The crystal's structure or ground state is in some doubt; see the notes after the results.", "structure": {"cell": {"a": 12.949, "c": 11.685}, "sites": [["Tl", "18f", 0.0453, 0.2713, 0.6134], ["W", "3a", 0, 0, 0], ["Cl", "18f", 0.0354, 0.198, 0.3704], ["Cl", "18f", 0.0658, 0.1679, 0.8873]], "relaxed_in": "r²SCAN+rVV10", "starting_structure": "a calculated one from the Alexandria database"}, "values": {"filled_shells": {"Tl 6s": {"electrons_per_atom": 1.9, "centre_eV": -3.29, "lower_mark_eV": -5.2, "upper_mark_eV": -0.3}, "Tl 6p": {"electrons_per_atom": 0.9, "centre_eV": null, "lower_mark_eV": null, "upper_mark_eV": -0.8}, "W 5d": {"electrons_per_atom": 4.3, "centre_eV": null, "lower_mark_eV": null, "upper_mark_eV": -1.4}, "Cl 3p": {"electrons_per_atom": 5.3, "centre_eV": -2.71, "lower_mark_eV": -5.2, "upper_mark_eV": -0.9}}, "shares_within_0.3_eV_of_the_valence_band_top_percent": {"Cl 3p": 58, "Tl 6s": 31, "Tl 6p": 6, "W 5d": 3, "the rest": 1}, "shares_within_0.3_eV_of_the_conduction_band_bottom_percent": {"W 5d": 55, "Cl 3p": 36, "Tl 6s": 5, "Tl 6p": 2, "the rest": 2}, "shares_of_the_highest_filled_state_percent": {"Cl 3p": 62, "Tl 6s": 32, "Tl 6p": 5, "the rest": 1}, "shares_of_the_lowest_empty_state_percent": {"W 5d": 64, "Cl 3p": 32, "Tl 6p": 2, "the rest": 2}}, "ground_state": {"method": "r²SCAN+rVV10", "program": "our DFT code", "energy_above_hull_meV_per_atom": 75, "magnetic_order": "none"}, "notes_on_the_results": {"notes": ["Part of Tl 6p lies far down, among the s bands, which pull its lower mark down to −14.6 eV, and can pull its centre too, which comes out at −4.78 eV, so neither is given as a value.", "Part of W 5d lies far down, among the s bands, which pull its lower mark down to −11.5 eV, and can pull its centre too, which comes out at −5.16 eV, so neither is given as a value.", "The remaining notes are on the crystal's structure and ground state.", "At its size, the gap in r²SCAN+rVV10 is typically 20 to 40% too narrow, by our tests, and can be under half the real one."]}, "run_times": {"this_property": ["Our DFT code, r²SCAN+rVV10 single point with density of states (19 atoms, 4×4×4 k-mesh, 7×7×7 k-mesh for the density of states): 42 s on 16 vCPUs (Intel Xeon)."]}}